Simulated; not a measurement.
{"formula": "MnCr2S4", "space_group": "Fd-3m", "property": "sound speeds, the Debye temperature, and rough estimates of the thermal conductivity", "method": {"name": "Christoffel's equation for sound, starting from the crystal as relaxed in LDA", "program": "dft", "run_in": "LDA", "by_quantity": ["Debye temperature, longitudinal speed of sound, transverse speed of sound: LDA, from the elastic constants"], "in_general": "The elastic constants, from strained cells in the ground state's own method, give the speeds and the Debye temperature. Cahill's model gives the conductivity of a glass, and Slack's formula a rough one for the crystal, with no scattering calculated and the anharmonicity guessed from Poisson's ratio. In our test on 51 measured crystals, with r²SCAN's elastic constants, Slack's was typically off by a factor of 2.6, either way. The ground state's own program gives the stresses. Our own scripts fit the elastic constants to them, and apply the published formulas.", "caveats": ["The ground state's runs didn't search the filling of the open d or f shell, so a state of lower energy, perhaps with a gap, may have been missed."]}, "structure": {"origin_choice": 2, "cell": {"a": 9.691}, "sites": [["Mn", "8a", 0.125, 0.125, 0.125], ["Cr", "16d", 0.5, 0.5, 0.5], ["S", "32e", 0.2596, 0.2596, 0.2596]], "relaxed_in": "LDA", "starting_structure": "a measured one from the Crystallography Open Database"}, "values": {"longitudinal_sound_speed_of_a_polycrystal_in_km/s": 5.75, "shear_sound_speed_of_a_polycrystal_in_km/s": 2.99, "Debye_mean_of_the_sound_speeds_in_km/s": 3.34, "highest_sound_speed_in_any_direction_in_km/s": 5.85, "lowest_sound_speed_in_any_direction_in_km/s": 2.78, "acoustic_impedance_of_a_polycrystal_in_MRayl": 24.1, "Debye_temperature_from_the_elastic_constants_in_K": 393, "least_lattice_thermal_conductivity_at_300_K_by_Cahill's_model_in_W/(m_K)": 0.9, "lattice_thermal_conductivity_at_300_K_by_Slack's_formula_in_W/(m_K)": 3.2}, "notes_on_the_results": {"notes": ["Sound, from the elastic constants by the DFT code's LDA: in a polycrystal 5.75 km/s lengthwise and 2.99 in shear, from a bulk modulus of 88.3 GPa, a shear modulus of 37.5 GPa and a density of 4.19 g/cm³. Its acoustic impedance is 24.1 MRayl.", "The three waves' speeds in km/s are 5.60, 3.14 and 3.14 along a. Over all directions they range from 2.78 to 5.85.", "Debye temperature: 393 K, from a mean speed of 3.34 km/s, which is over the single crystal's directions and weights the slowest waves most.", "Cahill's model gives 0.90 W/(m K) at 300 K for the conductivity that its lattice would have as a glass, which is roughly the least that it could have.", "Slack's formula gives 3.2 W/(m K) at 300 K, for 14 atoms in the primitive cell and a Grüneisen parameter of 1.86, which is only guessed from Poisson's ratio, 0.31. No scattering of phonons was calculated."]}, "run_times": {"this_calculation": ["LDA relaxation in a fixed cell for the elastic constants, 3 runs (14 atoms, 10×10×10 k-mesh, spin-polarised): from 8 s (1 step) to 95 s (5 steps) on 16 vCPUs (AMD EPYC), summing to 3.2 min."]}}